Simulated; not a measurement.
{"formula": "Nb2O5", "space_group": "C2/m", "property": "band gap", "method": {"name": "HSE06, without phonons or spin–orbit coupling, but for the values that name the coupling", "program": "dft", "known_error": "In our tests on 25 oxides of early transition metals to which it gave 2 to 4 eV, HSE06 missed the measured gap, mostly an edge of absorption, by 0.4 eV on average, and was usually too wide."}, "notes": ["Coordinates of k are in the reciprocal axes of the conventional cell."], "values": {"band_gap_eV": 3.04, "gap_type": "indirect", "valence_top_at": "zone-boundary point k = (0.5, 0.5, 0)", "conduction_bottom_at": "Γ", "least_direct_gap_eV": 3.49, "least_direct_gap_at": "Γ", "band_gap_with_spin_orbit_eV": 3.04}, "measured": ["Measured on Nb2O5 (phase not stated): band gap 3.4 eV (n-type).", "Measured on Nb2O5 (orthorhombic, Pbam): band gap 3.5 eV.", "Measured on Nb2O5 (phase not stated): band gap 3.4 eV (approximate)."], "structure": {"cell": {"a": 28.752, "b": 3.8, "c": 17.712, "beta": 125.08}, "sites": [["Nb", "4i", 0.0203, 0, 0.3707], ["Nb", "4i", 0.0613, 0, 0.1015], ["Nb", "4i", 0.0751, 0, 0.9024], ["Nb", "4i", 0.1122, 0, 0.6332], ["Nb", "4i", 0.1548, 0, 0.3714], ["Nb", "4i", 0.2079, 0, 0.9021], ["Nb", "4i", 0.2476, 0, 0.6325], ["Nb", "4i", 0.3417, 0, 0.8994], ["O", "4i", 0.015, 0, 0.9403], ["O", "4i", 0.0246, 0, 0.7828], ["O", "4i", 0.0522, 0, 0.6481], ["O", "4i", 0.0652, 0, 0.5004], ["O", "4i", 0.0919, 0, 0.3687], ["O", "4i", 0.102, 0, 0.2238], ["O", "4i", 0.1298, 0, 0.0742], ["O", "4i", 0.1447, 0, 0.9132], ["O", "4i", 0.1689, 0, 0.7802], ["O", "4i", 0.1875, 0, 0.6371], ["O", "4i", 0.2082, 0, 0.5012], ["O", "4i", 0.23, 0, 0.3581], ["O", "4i", 0.2734, 0, 0.0615], ["O", "4i", 0.2855, 0, 0.9148], ["O", "4i", 0.3041, 0, 0.7764], ["O", "4i", 0.3311, 0, 0.6404], ["O", "4i", 0.3764, 0, 0.3557], ["O", "4i", 0.4114, 0, 0.0551], ["O", "4i", 0.4255, 0, 0.9113], ["O", "4i", 0.4808, 0, 0.6472]], "relaxed_in": "r²SCAN", "starting_structure": "a calculated one from the Materials Project"}, "ground_state": {"method": "r²SCAN", "program": "dft", "energy_above_hull_meV_per_atom": 0, "band_gap_eV": 2.14, "magnetic_order": "none"}, "notes_on_the_results": {"notes": ["Spin–orbit coupling doesn't change the gap in r²SCAN on this structure, and so is taken not to change HSE06's."]}, "run_times": {"this_property": ["HSE06 single point with band energies (56 atoms, 12 k-points, bands at 4 k-points): 56 s on 32 vCPUs (AMD EPYC).", "r²SCAN+SOC single point with band energies (56 atoms, 20 k-points, with a search for the band edges over many further k-points): 72 s on 16 vCPUs (AMD EPYC).", "Together these used 49 vCPU-minutes.", "Of these, the runs added for a study of the band edges with spin–orbit coupling (methods run: r²SCAN+SOC) used 19 vCPU-minutes.", "A calculation may also rest on runs that weren't added for it."]}}